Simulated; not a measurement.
{"reaction": "SH2 → SH + H", "what": "Loss of H from sulfur dihydride as a radical, in the gas", "about": "Each species is calculated as one uncharged molecule in vacuum, in its lowest form found, whatever its form in a real solid, liquid or vapour. Molecules are chosen to fill series, and some have never been made.", "series": ["Loss of H from MH2 as a radical, in the gas", "Loss of X from SX2 as a radical, in the gas"], "method": {"program": "The DFT code, in Gaussian basis sets, with all electrons and scalar relativity (X2C).", "structures": "Shapes, conformers and spins were searched with the learned potential OrbMol-v2. The lowest few of each spin were then relaxed in PBE0-D3(BJ), which also gave the harmonic vibrations. That used x2c-TZVPPall on C and H, and the energies' basis on other atoms.", "energies": "Single points on those structures, each with a search for lower electronic states, in x2c-TZVPPall (quadruple zeta from K on) with added diffuse functions, and with no counterpoise correction. Open shells are unrestricted, and so is a singlet where that lowers it. Each species has the spin that is lowest in ωB97M-V, which is the main method. ωB97M(2) is a double hybrid.", "CCSD(T)": "On restricted Hartree–Fock orbitals, in x2c-TZVPPall, plus MP2's change on going to x2c-QZVPPall with added diffuse functions. Hf to Hg instead have cc-pwCVTZ-PP and cc-pwCVQZ-PP, with core potentials. The valence is correlated, with any shells just under it, and the rest is frozen. It isn't extrapolated to a complete basis.", "thermal_terms": "An ideal gas at 1 bar, of rigid rotors with PBE0-D3(BJ)'s unscaled harmonic vibrations. The entropy of modes under about 100 cm⁻¹ is damped by Grimme's formula. Only one conformer counts, so entropies and free energies of floppy molecules are rough. All the methods share these terms, and the spin–orbit shift.", "charges_and_bond_orders": "Intrinsic charges and spin populations come from the DFT code's own form of intrinsic atomic orbitals, and bond orders are Wiberg–Mayer indices in similar orbitals.", "spin_orbit_coupling": "Only degenerate radicals' first-order lowering is counted, from their PBE0 orbitals, or for a free atom from the DFT code's built-in PBE atom."}, "check_against_measurements": "This reaction counts as unchecked, as the check had too few cases like it. On 36 measured main-group bond enthalpies (nearly all to H, halogens or alkyls, and none of them to Ga or In), ωB97M-V is off by a mean of 10 kJ/mol (3.1%), and passes the marks that were set beforehand.", "check_of_the_search": "Of 139 random reactions that were searched again, with 2.5 times the effort and other random starts, 0 of 263 species and 2 of 32 saddles came out over 4 kJ/mol lower. The largest fall in a barrier was 41 kJ/mol (13%). The reaction enthalpies moved by a mean of 0.1 kJ/mol (0.04%). That leaves out 1 whose repeat hadn't ended.", "products_less_reactants": {"enthalpy_at_298_K_kJ_per_mol": {"ωB97M-V": 381.2, "PBE0-D3(BJ)": 370.6, "r²SCAN-D4": 372.2, "ωB97M(2)": 380.5, "CCSD(T)": 377.7}, "agreement": "The 5 values agree on its sign. They span 11 kJ/mol, or 3% of ωB97M-V's.", "its_parts_kJ_per_mol": {"ωB97M-V electronic energy": 401.6, "spin–orbit shift": -2.3, "PBE0-D3(BJ) zero-point energy": -23.7, "heating to 298 K": 5.5}, "PBE0-D3(BJ)_entropy_at_298_K_J_per_mol_K": 104, "ωB97M-V_Gibbs_energy_at_1_bar_kJ_per_mol": {"298 K": 350, "500 K": 328, "700 K": 305}, "D3(BJ)_dispersion's_part_of_PBE0's_value_kJ_per_mol": 0.9}, "the_broken_bond_in_PBE0-D3(BJ)": {"ligand": "H", "distances_Å": {"S–H": 1.341}, "bond_order": 0.98, "relaxed_force_constant_N_per_m": 428, "ligand's_intrinsic_charge_e": 0.14, "ligand's_Bader_charge_e": -0.04, "electronic_energy_to_part_the_unrelaxed_fragments_kJ_per_mol": 390, "their_relaxation_afterwards_kJ_per_mol": {"the rest": 0, "the ligand": 0}}, "ceilings_on_the_rate": {"method": "A rough ceiling, as no path was searched: the equilibrium constant, times the rate at which the two products would rejoin if every collision of hard spheres 5 Å across did so, and at most kT/h. A barrier to rejoining, a change of spin or the need to line up makes the real rate lower, perhaps by powers of ten. It's the forward rate alone, in the high-pressure limit, so a small molecule at a reactor's pressure can be far slower, and a surface far faster. The rates aren't checked against measurements, and an error of 10 kJ/mol changes one 8-fold at 300 °C. The methods share their entropies, whose error can be tenfold too, and isn't in the spread.", "200 °C": {"log10_of_the_rate_per_s": {"ωB97M-V": -26.0, "PBE0-D3(BJ)": -24.8, "r²SCAN-D4": -25.0, "ωB97M(2)": -25.9, "CCSD(T)": -25.6}, "spread_across_methods_in_powers_of_ten": 1.2, "in_ωB97M-V": {"set_by": "the products' parting", "ΔH_kJ_per_mol": 384, "log10_of_the_prefactor_of_exp(−ΔH/RT)_per_s": 16.5}}, "300 °C": {"log10_of_the_rate_per_s": {"ωB97M-V": -18.6, "PBE0-D3(BJ)": -17.6, "r²SCAN-D4": -17.8, "ωB97M(2)": -18.5, "CCSD(T)": -18.3}, "spread_across_methods_in_powers_of_ten": 1.0, "in_ωB97M-V": {"set_by": "the products' parting", "ΔH_kJ_per_mol": 386, "log10_of_the_prefactor_of_exp(−ΔH/RT)_per_s": 16.6}}, "400 °C": {"log10_of_the_rate_per_s": {"ωB97M-V": -13.4, "PBE0-D3(BJ)": -12.6, "r²SCAN-D4": -12.7, "ωB97M(2)": -13.3, "CCSD(T)": -13.1}, "spread_across_methods_in_powers_of_ten": 0.8, "in_ωB97M-V": {"set_by": "the products' parting", "ΔH_kJ_per_mol": 387, "log10_of_the_prefactor_of_exp(−ΔH/RT)_per_s": 16.6}}}, "species": [{"species": "SH2", "name": "sulfur dihydride", "formula": "H2S", "spin": "singlet", "starts_relaxed": {"by the learned potential": 8, "by DFT, until clearly higher": 3}, "in_PBE0-D3(BJ)": {"bonds_to_the_centre": [{"ligand": "H", "count": 2, "distances_Å": {"S–H": 1.341}, "bond_order": 0.98, "relaxed_force_constant_N_per_m": 428, "ligand's_intrinsic_charge_e": 0.14}], "angles_degrees": {"H–S–H": [92]}, "centre's_charge_e": {"intrinsic": -0.27, "Bader": 0.08}, "dipole_moment_D": 1.01, "highest_filled_level_eV": -7.55, "orbital_gap_eV": 7.19, "zero_point_energy_kJ_per_mol": 39.9, "entropy_at_298_K_J_per_mol_K": 206, "atoms_Å": "S 0.000 0.000 0.000; H -1.318 -0.087 -0.229; H 0.234 -1.174 -0.604"}}, {"species": "SH", "name": "sulfur monohydride", "formula": "HS", "spin": "doublet", "⟨S²⟩_in_ωB97M-V": 0.753, "starts_relaxed": {"by the learned potential": 8, "by DFT, until clearly higher": 1}, "in_PBE0-D3(BJ)": {"bonds_to_the_centre": [{"ligand": "H", "count": 1, "distances_Å": {"S–H": 1.345}, "bond_order": 0.98, "relaxed_force_constant_N_per_m": 421, "ligand's_intrinsic_charge_e": 0.14}], "centre's_charge_e": {"intrinsic": -0.14, "Bader": 0.03}, "centre's_intrinsic_spin_population": 1.02, "dipole_moment_D": 0.78, "highest_filled_level_eV": -7.46, "orbital_gap_eV": 2.97, "zero_point_energy_kJ_per_mol": 16.2, "entropy_at_298_K_J_per_mol_K": 195, "atoms_Å": "S 0.000 0.000 0.000; H -0.105 -1.237 0.517"}}, {"species": "H", "name": "hydrogen atom", "formula": "H", "smiles": "[H]", "spin": "doublet", "⟨S²⟩_in_ωB97M-V": 0.75}], "run_times": ["search over shapes, conformers and spins, with the learned potential OrbMol-v2, 2 runs (2 to 3 atoms): 10 to 13 s each on 4 vCPUs (AMD EPYC).", "PBE0-D3(BJ) relaxations and vibrations, in the DFT code, 3 runs (1 to 3 atoms): 4 to 6 s each on 4 vCPUs (AMD EPYC, Intel Xeon).", "single points in four functionals, with PBE0's charges and bond orders, in the DFT code, 3 runs (1 to 3 atoms): 7 to 9 s each on 4 vCPUs (AMD EPYC, Intel Xeon).", "CCSD(T) in a triple-zeta basis, and MP2 in a quadruple-zeta one, in the DFT code, 3 runs (1 to 3 atoms): 2 to 4 s each on 4 vCPUs (AMD EPYC).", "PBE0-D3(BJ) single points of the two unrelaxed fragments, in the DFT code (2 atoms): 3 s on 4 vCPUs (AMD EPYC)."]}